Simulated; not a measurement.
{"formula": "TiNiCuIn", "space_group": "F-43m", "property": "surface energy and work function", "of": {"face": "(1 0 0)", "termination": "half a plane of NiCu, with TiIn at 1.53 Å beneath it as cut"}, "method": {"name": "r²SCAN on a slab", "program": "dft", "known_error": "In our r²SCAN tests, work functions were 0.2 eV too low on average and up to 0.7 (37 faces of 16 crystals), and five elements' mean surface energies within 21% of measurement; compounds' are untested."}, "notes": ["The slab has no spin, so any moment that Ni would take up at the face is left out.", "The surface stress is rough: in our test on one face of a metal, it went from 0.8 to 1.9 N/m with the mesh and the thickness.", "The cut leaves half of one plane on each side, and a face that ends in a whole plane can have very different values.", "The cut breaks 21.3 Ni–Cu (3.06 Å), 10.7 Cu–In (2.65 Å), 10.7 Ni–In (2.65 Å), 10.7 Ti–Cu (2.65 Å), 10.7 Ti–In (3.06 Å) and 10.7 Ti–Ni (2.65 Å) bonds per nm², for the two new faces together.", "The slab is bare and stoichiometric. A learned potential (PET-OMat) chose its cut and starting positions, from which r²SCAN relaxed it. A reconstruction may have been missed, and no other thickness was tried."], "values": {"surface_energy_J_per_m2": 2.09, "work_function_eV": 4.31, "tensile_surface_stress_averaged_over_directions_N_per_m": 1.9, "outer_atoms_move_out_from_slab_middle_A": {"Ni": -0.3, "Cu": -0.11}}, "structure": {"cell": {"a": 6.126}, "sites": [["Ti", "4a", 0, 0, 0], ["Ni", "4c", 0.25, 0.25, 0.25], ["Cu", "4d", 0.75, 0.75, 0.75], ["In", "4b", 0.5, 0.5, 0.5]], "relaxed_in": "r²SCAN", "starting_structure": "a calculated one from the Open Quantum Materials Database", "slab": {"atoms": 40, "thickness_A": 15.3, "surface_cell": {"a": 6.13, "b": 6.13, "gamma": 90.0}}}, "ground_state": {"method": "r²SCAN", "program": "dft", "energy_above_hull_meV_per_atom": 12, "magnetic_order": "none"}, "notes_on_the_results": {"notes": ["Another cut of this face gives 2.02 J/m², as the mean of its two sides.", "Another cut of this face gives 2.04 J/m², as the mean of its two sides."]}, "run_times": {"this_property": ["The learned potential PET-OMat, first guess at the structure, which DFT may not use (4 atoms): 9 s on 4 vCPUs (AMD EPYC).", "The learned potential PET-OMat, screening and relaxations of candidate slabs, 3 runs (at most 112 atoms): from 36 s (1 face) to 1.7 min (8 faces) on 16 vCPUs (AMD EPYC), summing to 3.1 min.", "r²SCAN relaxation in a fixed cell, 6 runs (cell with vacuum): from 24 s (16 atoms, 81 k-points, 4 steps) to 3.4 min (40 atoms, 45 k-points, 6 steps) on 16 vCPUs (Intel Xeon), summing to 11 min.", "r²SCAN single point, 7 runs: from 41 s (20 atoms, 169 k-points, cell with vacuum) to 3.2 min (40 atoms, 91 k-points, cell with vacuum) on 16 vCPUs (Intel Xeon), summing to 13 min.", "r²SCAN single point, 5 runs: from 53 s (16 atoms, 169 k-points, cell with vacuum) to 2.0 min (4 atoms, 3,510 k-points) on 4 vCPUs (Intel Xeon), summing to 6.5 min.", "Together these used 7.8 vCPU-hours.", "These runs were for 6 cuts of its faces together."]}}